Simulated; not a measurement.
{"formula": "Ba2InSbS5", "space_group": "Cmc2_1", "property": "refractive index and optical absorption", "method": {"name": "r²SCAN+rVV10 by independent particles, moved to HSE06's gap, without excitons, local fields, phonons or spin–orbit coupling", "program": "dft", "known_error": "In our tests on 54 crystals with direct gaps over 1.2 eV, it missed the refractive index measured below the gap by 3% on average, while Abbe numbers were about a quarter too high, and absorption near the edge was often only half the measured."}, "notes": ["If p, d or f levels of Sb form a band edge, spin–orbit coupling mixes them, which can brighten a weak or forbidden transition, though not one that parity forbids, and can shrink the spread between polarisations.", "The onsets share the error of HSE06's gap. In our tests on 150 semiconductors to which it gave 1 to 4 eV, HSE06 missed the measured gap by 0.3 eV on average, and was up to about 1 eV too narrow in ionic ones.", "Coordinates of k are in the reciprocal axes of the conventional cell.", "The remaining notes are on the crystal's structure and ground state.", "The gap in r²SCAN+rVV10 is typically 20 to 30% too narrow, by our tests."], "structure": {"cell": {"a": 4.148, "b": 18.252, "c": 12.728}, "sites": [["Ba", "4a", 0, 0.1127, 0], ["Ba", "4a", 0, 0.131, 0.3808], ["In", "4a", 0, 0.4413, 0.2404], ["Sb", "4a", 0, 0.2189, 0.6664], ["S", "4a", 0, 0.0419, 0.6339], ["S", "4a", 0, 0.2833, 0.0289], ["S", "4a", 0, 0.3131, 0.3197], ["S", "4a", 0, 0.3528, 0.6877], ["S", "4a", 0, 0.4959, 0.909]], "relaxed_in": "r²SCAN+rVV10", "starting_structure": "a calculated one from the Alexandria database"}, "values": {"refractive_index_at_long_wavelengths": 2.59, "electronic_permittivity": 6.72, "refractive_index_at_589_nm": 2.85, "refractive_index_at_589_nm_by_polarisation": {"along a": 2.99, "along b": 2.69, "along c": 2.86}, "birefringence_at_long_wavelengths": 0.198, "birefringence_at_589_nm": 0.296, "abbe_number": null, "onset_of_direct_absorption_at_1_per_μm_eV": 2.49, "onset_above_band_gap_eV": 0.56, "onset_of_direct_absorption_at_10_per_μm_eV": 3.06, "direct_absorption_at_589_nm_per_μm": 0, "efficiency_of_an_ideal_solar_cell_0.5_μm_thick_by_direct_absorption_percent": 9.2}, "ground_state": {"method": "r²SCAN+rVV10", "program": "dft", "energy_above_hull_meV_per_atom": 10, "magnetic_order": "none"}, "notes_on_the_results": {"notes": ["Every transition is moved up by 0.41 eV, which makes the least direct gap 2.48 eV, as in HSE06. The band gap in HSE06 is 1.93 eV, and without phonons nothing is absorbed between the two.", "The transition across r²SCAN+rVV10's least direct gap, at a point near k = (0, 1, 0.15), is weak: its Kane energy 2|p|²/m is 0.54 eV, as a mean over polarisations (0.00 along a, 0.00 along b and 1.6 along c). The first transition at that point whose mean Kane energy is 1 eV or more lies 0.85 eV higher.", "Some polarisation reaches 1 per μm at 2.48 eV, and at 2.66 eV all of them do, a spread of 0.18 eV. By axis, it is first reached at 2.66 eV along a, 2.52 eV along b and 2.48 eV along c.", "Up to 9 eV, the mean ε₂, smoothed, has peaks of 9.0 at 3.9 eV, 10 at 5.3 eV and 7.5 at 6.7 eV.", "The mean index rises by 0.3427 from 656 to 486 nm, for an Abbe number of 5.4, which doesn't count, since the crystal absorbs at or near those wavelengths.", "Sunlight (AM1.5G) offers 16.3 mA/cm² above the band gap of 1.93 eV, of which a film 500 nm thick on a mirror, with no reflection at its front, absorbs 6.2 by direct transitions. With only the radiative loss of a perfect absorber with that gap, a film's efficiency would be 9.2%. With so indirect a gap a real film also absorbs with a phonon's help, as silicon does, and could be far more efficient.", "Spin–orbit coupling, which is left out, narrows the band gap by 0.05 eV, but hardly changes the least direct one."]}, "run_times": {"this_property": ["HSE06 single point with band energies (18 atoms, 60 k-points, bands at 5 k-points): 58 s on 32 vCPUs (AMD EPYC).", "r²SCAN+rVV10 single point with independent-particle optics, 2 runs (18 atoms, 40 k-points): 81 s (1 k-point for the optics, 53 empty bands) and 22 min (107 empty bands) on 4 vCPUs (AMD EPYC).", "Together these used 2.1 vCPU-hours."]}}